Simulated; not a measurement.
{"formula": "Sn3N4", "space_group": "Fd-3m", "property": "the elastic constants, and the bulk, shear and Young's moduli", "method": {"name": "small strains, starting from the crystal as relaxed in PBE", "program": "our DFT code", "run_in": "PBE", "as_run": ["Our DFT code strained the relaxed crystal, in PBE."], "in_general": "The cell is strained slightly along each independent direction, its atoms are relaxed, and the elastic constants are read from the stresses, in the ground state's own method and magnetic order. The moduli are Hill's means for a dense polycrystal at 0 K. They say how a perfect crystal gives at first, and nothing of when it yields or breaks. Our DFT code, VASP or ABINIT gives the forces and stresses, and our own scripts fit the constants to them. Outside our DFT code they also relax the atoms, and they correct VASP's stress for its cutoff."}, "notes": ["Our DFT code strained the relaxed crystal, in PBE."], "structure": {"origin_choice": 2, "cell": {"a": 9.138}, "sites": [["Sn", "8a", 0.125, 0.125, 0.125], ["Sn", "16d", 0.5, 0.5, 0.5], ["N", "32e", 0.2591, 0.2591, 0.2591]], "relaxed_in": "PBE", "starting_structure": "a calculated one from the Materials Project"}, "values": {"bulk_modulus_in_GPa": 160, "shear_modulus_in_GPa": 94, "Young's_modulus_in_GPa": 236}, "notes_on_the_results": {"notes": ["Elastic constants in GPa (atoms relaxed under strains of about 1%): C₁₁ = 242, C₁₂ = 118, C₄₄ = 124.", "A polycrystal, by Hill's mean: bulk modulus 160 GPa, shear modulus 93.9 GPa, Young's modulus 236 GPa, Poisson's ratio 0.25."]}, "run_times": {"this_calculation": ["Our DFT code, PBE relaxation in a fixed cell for the elastic constants, 2 runs (14 atoms, 11×11×11 k-mesh): 26 s (4 steps) and 36 s (5 steps) on 16 vCPUs (AMD EPYC)."]}}